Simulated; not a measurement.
{"formula": "SbAs", "space_group": "R3m", "property": "the band gap in LAK, TASK, mTASK or HLE17, semilocal stand-ins for a hybrid", "method": {"name": "a meta-GGA made for gaps, starting from the crystal as relaxed in r²SCAN+rVV10", "program": "VASP 6.6.1", "settings": {"functional": "HLE17"}, "run_in": "HLE17", "in_general": "Each meta-GGA is self-consistent on the ground state's structure and magnetic order, without spin–orbit coupling. Against measured gaps, our mean signed errors for s–p semiconductors and for insulators over 4.5 eV were: TASK +0.1 and −0.5 eV, mTASK +0.4 and +0.5, LAK −0.2 and −2.4, HLE17 −0.3 and −1.7, and r²SCAN −0.6 and −2.5. All were low for oxides with empty d shells, and TASK averaged −0.7 in oxides and fluorides. VASP gives the levels, and our own scripts find the band edges. Any check in GPAW calls Libxc through a wrapper of our own for LAK and HLE17, and makes some of its PAW files afresh.", "caveats": ["HLE17's authors scaled its exchange and correlation empirically, partly to match semiconductors' measured band gaps, and this crystal may have been among those used.", "SbAs is usually described with Sb and As sharing the one site of arsenic's structure. This is an ordered model of it, in R3m."]}, "values": {"band_gap_in_HLE17_in_eV": 0, "excess_of_the_least_direct_gap_over_the_band_gap_in_HLE17_in_eV": null}, "structure": {"cell": {"a": 4.056, "c": 10.891}, "sites": [["Sb", "3a", 0, 0, 0.232], ["As", "3a", 0, 0, 0.771]], "relaxed_in": "r²SCAN+rVV10", "starting_structure": "a guess, made by ordering Sb and As on the sites of arsenic's structure, in the cell of an entry of the Crystallography Open Database"}, "notes_on_the_results": {"notes": ["Band gap in HLE17, by VASP, on the structure that r²SCAN+rVV10 gave: none, as the valence and conduction bands overlap, by at least 0.37 eV. The valence bands' top is at a point near k = (0.17, 0, 0.82), and the conduction bands' bottom at the zone-boundary point k = (0.5, 0, 0.5). Here k is in the reciprocal axes of the conventional cell.", "Band gap in r²SCAN+rVV10 itself, by our DFT code in the ground state: none, as the valence and conduction bands overlap, by at least 0.56 eV. The valence bands' top is at a point near k = (0.17, 0.01, 0.75), and the conduction bands' bottom at a point near k = (0.49, 0.02, 0.5)."]}, "run_times": {"this_calculation": ["VASP, HLE17 ground state and band-edge search (2 atoms, 432 k-points): 3.2 min on 16 vCPUs (AMD EPYC)."]}}